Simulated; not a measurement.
{"formula": "ZrNBr", "space_group": "R-3m", "property": "phonon spectrum", "method": {"name": "harmonic phonons by finite displacements in r²SCAN+rVV10", "program": "The DFT code for the forces and phonopy 4.13 for the interpolation, with our own scripts for the force constants and sums", "known_error": "In our tests of r²SCAN on insulators without moments, the highest optical frequency at Γ, without any longitudinal shift, was typically 1.3% from the measured one (91 crystals) and the entropy at 298 K 1.2% (62), with nine in ten within about 6 and 4%, but one soft polar mode was 30% too low."}, "notes": ["The force constants are from frozen waves at 4 distinct wavevectors, on a superlattice that is at least 7 Å across.", "The LO–TO splitting is from Born charges and ε∞ found by perturbation theory with r²SCAN.", "The optical frequencies at Γ are without the shift of the longitudinal modes.", "The sums over the modes are given whether or not the crystal survives to each temperature, and leave out anharmonicity and thermal expansion.", "An instability between the calculated wavevectors could be missed, as could a weak one to a uniform strain.", "The Debye temperature is that of a Debye spectrum with the same mean frequency, and can lie far from the usual one, which rests on the sound waves.", "The dispersion's lines are in the reciprocal axes of the conventional cell, and run from Γ up to the wave that doubles the primitive cell. A point with * is interpolated, which is least sure for the lowest branches, and can make a real mode imaginary. At ζ = 0 the longitudinal modes have their shift for that direction. On a superlattice under 10 Å across, a low mode with * can be off by half or more, as one was in our test of HfVGe.", "Wavevectors q are in the reciprocal axes of the conventional cell.", "The remaining notes are on the crystal's structure and ground state.", "The gap in r²SCAN+rVV10 is typically 20 to 30% too narrow, by our tests."], "caution": "Some of these results are doubtful; see the notes after them.", "structure": {"cell": {"a": 3.641, "c": 29.342}, "sites": [["Zr", "6c", 0, 0, 0.1224], ["N", "6c", 0, 0, 0.1961], ["Br", "6c", 0, 0, 0.3884]], "relaxed_in": "r²SCAN+rVV10", "starting_structure": "a calculated one from the Materials Project"}, "values": {"has_imaginary_modes": false, "highest_frequency_cm-1": 707, "optical_frequencies_at_gamma_cm-1": [86, 86, 121, 121, 140, 170, 170, 200, 294, 490, 490, 577, 577, 585, 620], "highest_longitudinal_frequency_at_gamma_cm-1": 664, "frequencies_at_zone_boundary_cm-1": {"q = (0, 0, 3/2)": [15, 15, 34, 84, 84, 122, 122, 132, 170, 170, 214, 294, 490, 490, 577, 577, 585, 664], "q = (0, 1/2, 1)": [108, 114, 130, 136, 142, 143, 144, 182, 189, 197, 288, 310, 412, 459, 478, 575, 660, 693], "q = (1/2, 0, 1/2)": [111, 111, 134, 137, 137, 140, 147, 184, 189, 197, 288, 308, 412, 458, 478, 575, 658, 694]}, "dispersion_cm-1": {"(ζ, 0, 0)": {"ζ = 0": [0, 0, 0, 86, 86, 121, 137, 140, 170, 170, 200, 294, 490, 577, 577, 585, 620, 660], "ζ = 3/8*": [103, 109, 116, 132, 133, 137, 142, 177, 194, 206, 272, 296, 425, 472, 490, 575, 660, 701], "ζ = 3/4*": [79, 82, 99, 116, 127, 128, 128, 182, 185, 193, 254, 272, 453, 504, 518, 576, 661, 703], "ζ = 9/8*": [39, 45, 71, 89, 103, 124, 125, 153, 175, 185, 219, 281, 480, 540, 547, 577, 643, 675], "ζ = 3/2": [108, 114, 130, 136, 142, 143, 144, 182, 189, 197, 288, 310, 412, 459, 478, 575, 660, 693]}, "(ζ, ζ, 0)": {"ζ = 0": [0, 0, 0, 86, 86, 121, 137, 140, 170, 170, 200, 294, 490, 577, 577, 585, 620, 660], "ζ = 1/6*": [90, 96, 106, 126, 126, 128, 142, 178, 187, 210, 261, 264, 454, 492, 503, 578, 664, 699], "ζ = 1/4*": [117, 120, 126, 132, 136, 143, 171, 181, 188, 237, 274, 277, 434, 457, 478, 596, 651, 670], "ζ = 1/3*": [127, 129, 131, 132, 141, 142, 172, 172, 223, 256, 270, 270, 431, 432, 486, 633, 634, 634], "ζ = 1/2": [108, 114, 130, 136, 142, 143, 144, 182, 189, 197, 288, 310, 412, 459, 478, 575, 660, 693]}, "(0, 0, ζ)": {"ζ = 0": [0, 0, 0, 86, 86, 121, 121, 140, 170, 170, 211, 294, 490, 490, 577, 577, 585, 664], "ζ = 3/8*": [6, 6, 12, 86, 86, 121, 121, 139, 170, 170, 212, 294, 490, 490, 577, 577, 585, 664], "ζ = 3/4*": [10, 10, 23, 85, 85, 122, 122, 137, 170, 170, 213, 294, 490, 490, 577, 577, 585, 664], "ζ = 9/8*": [14, 14, 31, 84, 84, 122, 122, 134, 170, 170, 213, 293, 490, 490, 577, 577, 585, 664], "ζ = 3/2": [15, 15, 34, 84, 84, 122, 122, 132, 170, 170, 214, 294, 490, 490, 577, 577, 585, 664]}}, "density_of_states": {"bin_width_cm-1": 40, "percent_of_modes": [1, 2, 13, 22, 13, 5, 7, 4, 0, 0, 4, 6, 5, 2, 5, 1, 6, 4]}, "mean_frequency_cm-1": 295, "mean_frequency_by_element_cm-1": {"Zr": 217, "N": 539, "Br": 128}, "debye_temperature_of_the_mean_frequency_K": 566, "widest_gap_cm-1": 102, "branch_groups": [{"branches": 12, "range_cm-1": [0, 310], "kinetic_energy_percent": {"Br": 50, "Zr": 48}}, {"branches": 6, "range_cm-1": [412, 707], "kinetic_energy_percent": {"N": 95}}], "zero_point_energy_meV_per_atom": 54.8, "vibrational_free_energy_meV_per_atom": {"50 K": 55, "100 K": 52, "200 K": 39, "298 K": 18, "600 K": -86, "1000 K": -280}, "vibrational_entropy_J_per_K_mol_atoms": {"50 K": 1.9, "100 K": 7.3, "200 K": 17.1, "298 K": 24.7, "600 K": 40.2, "1000 K": 52.5}, "isochoric_heat_capacity_J_per_K_mol_atoms": {"50 K": 4.6, "100 K": 11.0, "200 K": 17.3, "298 K": 20.4, "600 K": 23.5, "1000 K": 24.4}, "isochoric_specific_heat_at_298_K_J_per_g_K": 0.331, "mean_on_site_force_constant_N_per_m": {"Zr": 302, "N": 253, "Br": 83}, "rms_displacement_along_one_axis_at_298_K_Å": {"Zr": 0.067, "N": 0.075, "Br": 0.089}, "rms_displacement_along_one_axis_at_0_K_Å": {"Zr": 0.033, "N": 0.051, "Br": 0.042}, "rms_displacement_by_axis_at_298_K_Å": {"Zr": {"c": 0.074, "perpendicular to c": 0.063}, "N": {"c": 0.08, "perpendicular to c": 0.072}, "Br": {"c": 0.086, "perpendicular to c": 0.091}}}, "ground_state": {"method": "r²SCAN+rVV10", "program": "dft", "energy_above_hull_meV_per_atom": 0, "magnetic_order": "none"}, "notes_on_the_results": {"notes": ["The zone's boundary is listed only where a wave doubles the cell. The softest mode there has 51% of its kinetic energy on Zr and 41% on Br, and moves the atoms mostly perpendicular to c.", "The displacements are rough, since they rest on long waves that slide layers, chains or molecules past one another."]}, "run_times": {"this_property": ["r²SCAN+rVV10 single point (6 atoms, 392 k-points): 10 s on 4 vCPUs (AMD EPYC).", "r²SCAN+rVV10 single point, 22 runs: from 8 s (6 atoms, 392 k-points) to 14 s (12 atoms, 196 k-points) on 16 vCPUs (AMD EPYC), summing to 4.5 min.", "r²SCAN DFPT permittivity and Born charges with their ground state (6 atoms, 169 k-points, further k-points of its own for the field's response): 21 s on 4 vCPUs (AMD EPYC).", "phonopy, phonon spectrum and thermal properties from given force constants (6 atoms): 2 s on 4 vCPUs (Intel Xeon).", "phonopy, phonon density of states from given force constants (6 atoms): 2 s on 4 vCPUs (Intel Xeon).", "phonopy, phonon dispersion from given force constants (6 atoms): 2 s on 4 vCPUs (Intel Xeon).", "Together these used 74 vCPU-minutes."]}}